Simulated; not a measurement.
{"formula": "Mg2Sc3TiS8", "space_group": "R-3m", "property": "Bader charges", "method": {"name": "r²SCAN, with Bader's analysis of the density", "program": "our DFT code", "known_error": "In our tests on over 100 crystals, our DFT code's and VASP's mean charges of an element differed by 0.01 e in the median, and by about 0.3 e at most, in perchlorates, where our DFT code's match a calculation with all the electrons."}, "notes": ["A Bader charge is not an oxidation state: in a salt it's usually smaller, and in an alloy it also counts how the atoms share the space.", "Our own script averages the atoms' charges, and gives any maximum of the density on a bond between two like atoms of a non-metal or metalloid to those atoms.", "The remaining notes are on the crystal's structure and ground state.", "r²SCAN can choose the wrong magnetic order, or give one to a crystal that really has none."], "caution": "The crystal's structure or ground state is in some doubt; see the notes after the results.", "values": {"mean_charges_e": {"Mg": 1.68, "Sc": 1.9, "Ti": 1.76, "S": -1.35}, "mean_basin_volumes_Å3": {"Mg": 6.5, "Sc": 10.0, "Ti": 10.0, "S": 30.5}}, "structure": {"cell": {"a": 7.519, "c": 18.199}, "sites": [["Mg", "6c", 0, 0, 0.3752], ["Sc", "9d", 0.5, 0, 0.5], ["Ti", "3a", 0, 0, 0], ["S", "6c", 0, 0, 0.242], ["S", "18h", 0.1547, 0.8453, 0.0833]], "relaxed_in": "r²SCAN", "starting_structure": "a calculated one from the Materials Project"}, "ground_state": {"method": "r²SCAN", "program": "our DFT code", "energy_above_hull_meV_per_atom": 23, "magnetic_order": "ferromagnetic", "kind_of_order_is_decided_in_this_method": false}, "notes_on_the_results": {"notes": ["The remaining notes are on the crystal's structure and ground state.", "The magnetic order is undecided, since the lowest states are too close to rank with confidence.", "The gap depends on the order: in r²SCAN and on the same k-points, another state, with opposed spins and no net moment, has a gap that is 0.11 eV wider.", "Calculated moments can open a gap as narrow as this crystal's in one that is really a metal, as r²SCAN's do in TaSe₂, though a real gap may also be wider."]}, "run_times": {"this_property": ["Our DFT code, r²SCAN single point with Bader charges (14 atoms, 128 k-points, spin-polarised): 48 s on 4 vCPUs (AMD EPYC)."]}}